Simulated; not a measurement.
{"formula": "SrCoOSe", "space_group": "P6_3mc", "property": "piezoelectric response", "method": {"name": "r²SCAN, from the Berry phases and stresses of strained cells, the Born charges and the vibrations at Γ, at 0 K, with those charges from Berry phases, and with the electronic permittivity in HSE06, in its magnetic order and averaged over that order's domains", "program": "dft", "known_error": "In our tests of r²SCAN on three crystals like wurtzite, d₃₃ was 2 to 20% from the measured one, and a soft crystal's coefficients, or those whose electrons' and atoms' parts largely cancel, can be much further off; none of those tests was on a magnet."}, "notes": ["Perturbation theory here doesn't take r²SCAN with spin, so the electronic permittivity, on which k² and g rest in part, is HSE06's. In our tests HSE06's electronic permittivity was 5% below the measured one in MnO, and 7 to 25% below PBEsol+U's in four oxides.", "The coefficients are the independent ones of one structural domain, in Voigt's notation, with x along a and y in the plane of a and b. e is for a held strain, and d for a free crystal. Both change sign in the inverted crystal.", "The remaining notes are on the crystal's structure and ground state.", "r²SCAN can choose the wrong magnetic order, or give one to a crystal that really has none.", "r²SCAN puts the magnetic metals Cr, Fe and Co too low in energy beside many of their compounds, so this crystal's energy above the hull may be too high."], "caution": "Some of these results are doubtful; see the notes after them.", "structure": {"cell": {"a": 4.02, "c": 11.441}, "sites": [["Sr", "2b", "1/3", "2/3", 0], ["Co", "2a", 0, 0, 0.2243], ["O", "2a", 0, 0, 0.0633], ["Se", "2b", "1/3", "2/3", 0.2966]], "relaxed_in": "r²SCAN", "starting_structure": "a calculated one from the Alexandria database"}, "values": {"largest_longitudinal_e_C_per_m2": 0.26, "largest_longitudinal_d_pC_per_N": 2.7, "largest_shear_d_pC_per_N": 5.7, "size_of_hydrostatic_d_pC_per_N": 2.7, "largest_longitudinal_g_mV_m_per_N": 33.7, "largest_thickness_coupling_k2_percent": 0.8, "largest_shear_thickness_coupling_k2_percent": 1.4, "largest_clamped_film_e31f_C_per_m2": 0.17, "largest_harvesting_figure_GPa": 0.35, "e_C_per_m2": {"e15": 0.19, "e31": 0.23, "e33": 0.11}, "d_pC_per_N": {"d15": 5.7, "d31": 1.3, "d33": 0.0}, "elastic_constants_GPa": {"C11": 114, "C12": 53.0, "C13": 41.2, "C33": 85.1, "C44": 33.6}}, "ground_state": {"method": "r²SCAN", "program": "dft", "energy_above_hull_meV_per_atom": 23, "magnetic_order": "antiferromagnetic"}, "notes_on_the_results": {"notes": ["The longitudinal e is largest in size along any direction 50° from c, at +0.26 C/m². Of that, −0.10 comes from the electrons with the atoms held, and +0.36 from the atoms' shifts, to which the vibration at 140 cm⁻¹ (58% Sr and 39% Se, by kinetic energy) gives +0.23.", "A plate's most nearly longitudinal thickness vibration has a coupling k² of up to 0.8%, with the plate's normal along any direction 47° from c. Along it, the static permittivity with the cell held is 9.1, and the stiffness against stretching is 105 GPa. A shear thickness vibration's k² is up to 1.4%, with the normal along any direction normal to c. Its motion is along (x, y, z) = (0.00, 0.00, 1.00) if the normal lies along x, with an e of 0.19 C/m² in size and a stiffness at zero field of 33.6 GPa. The static permittivity along that normal is 8.7.", "In a film that its substrate holds in the plane, the transverse coefficient e₃₁,f, which is the charge on its faces for a stretch in the plane, is up to 0.17 C/m² in size, with the film's normal along c. With that normal, e₃₁,f is +0.17 C/m² for any stretch in the plane. Of the +0.17, −0.47 comes from the electrons with the atoms held, and +0.64 from the atoms' shifts, to which the vibration at 572 cm⁻¹ (82% O and 17% Co, by kinetic energy) gives +0.41. The harvesting figure e₃₁,f²/ε is up to 0.35 GPa, with the normal along c, where the film's relative permittivity is 9.5.", "In size, the largest longitudinal d is 2.7 pC/N, along any direction 55° from c. The largest voltage coefficient g of a plate with electrodes on its faces, which is d over the free crystal's permittivity, both along its normal, is 33.7 mV m/N, along any direction 55° from c. The largest shear coefficient of any cut is 5.7 pC/N in size, with the field along any direction normal to c, and the shear in a plane that contains the field. The hydrostatic coefficient, which is the polarisation that an equal pressure on all sides gives, is 2.7 pC/N in size. For a field along the polar axis, in whichever sense gives the larger result, the least of the three principal strain coefficients is 0.0 pC/N. That is no further from zero than its error of 0.8 pC/N, so its sign isn't settled.", "For comparison, the crystal was relaxed again and calculated wholly in PBEsol, with a U of 3.32 eV on Co. Its volume there is 1.6% smaller. Its gap on the k-mesh is then 1.74 eV. That gives a largest longitudinal e of 0.31 C/m² and d of 3.4 pC/N. That relaxation, and any run in PBEsol with phonons or Berry phases, count in this record's times, but not in its values.", "The remaining notes are on the crystal's structure and ground state.", "A non-collinear magnetic order, of which none was calculated, is likely to be lower.", "In its magnetic order, a distortion shifts atoms by up to 0.01 Å, which is averaged out in the structure that is given.", "Without a U, the gap in r²SCAN of a compound with moments on an open d shell can be several times too narrow."]}, "run_times": {"this_property": ["r²SCAN finite-difference Γ-point phonons with their ground state (32 atoms, 36 k-points, spin-polarised): 17 min on 16 vCPUs (AMD EPYC).", "r²SCAN single point with Berry-phase polarisation, 32 runs (32 atoms, spin-polarised): from 38 s (60 k-points) to 4.3 min (120 k-points) on 16 vCPUs, summing to 88 min.", "HSE06 single point (32 atoms, 18 k-points, spin-polarised): 9.2 min on 16 vCPUs (Intel Xeon).", "HSE06 DFPT permittivity and Born charges with their ground state (32 atoms, 18 k-points, further k-points of its own for the field's response, spin-polarised): 23 min on 32 vCPUs (AMD EPYC).", "PBEsol+U single point, 2 runs (32 atoms, 18 k-points, spin-polarised): 38 to 84 s each on 4 vCPUs.", "PBEsol+U single point (32 atoms, 72 k-points, spin-polarised): 48 s on 16 vCPUs (AMD EPYC).", "PBEsol+U search for the lowest filling of the orbitals (32 atoms, 8 k-points, spin-polarised, light settings): 41 s on 16 vCPUs (AMD EPYC).", "PBEsol+U relaxation (32 atoms, 18 k-points, spin-polarised, 5 steps): 30 s on 16 vCPUs (AMD EPYC).", "PBEsol+U single point with band energies, 3 runs (32 atoms, 72 k-points, spin-polarised): from 64 s (bands at 8 k-points) to 2.4 min (bands at 55 k-points) on 16 vCPUs (AMD EPYC), summing to 4.6 min.", "PBEsol+U DFPT Γ-point phonons, permittivity and Born charges with their ground state (32 atoms, 24 k-points, further k-points of its own for the field's response, spin-polarised): 10 min on 16 vCPUs (AMD EPYC).", "PBEsol+U single point with Berry-phase polarisation, 7 runs (32 atoms, 75 k-points, spin-polarised): 49 to 83 s each on 16 vCPUs (AMD EPYC), summing to 8.2 min.", "Together these used 50 vCPU-hours."]}}